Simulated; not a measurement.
{"formula": "Y3ScO6", "space_group": "Ia-3", "property": "point defect", "of": {"defect": "Ni on Sc's site"}, "method": {"name": "HSE06 supercell at one k-point, with the atoms held where r²SCAN left them after a search in PBEsol, and corrected for its size", "program": "VASP 6.6.1, with our DFT code for the band gap and the permittivities, and pydefect 0.10.1 for the correction", "known_error": "Twelve levels of V to Ni in five semiconductors, none an oxide or halide, lay 0.2 eV too near the valence band on average and up to 0.75."}, "notes": ["Only the nearest neighbours are listed, so longer bonds may be left out.", "The remaining notes are on the crystal's structure and ground state.", "The gap in r²SCAN is typically 20 to 30% too narrow, by our tests."], "caution": "Some of these results are doubtful; see the notes after them.", "structure": {"cell": {"a": 10.421}, "sites": [["Y", "24d", 0.2856, 0, 0.25], ["Sc", "8a", 0, 0, 0], ["O", "48e", 0.0921, 0.1357, 0.6277]], "relaxed_in": "r²SCAN", "starting_structure": "an ordered model of a disordered alloy, made by putting other elements into a structure from the Materials Project or the Crystallography Open Database and relaxing it with the learned potential PET-OMat"}, "values": {"host_band_gap_eV": 5.37, "stable_charges": [3, 1, 0, -1, -2], "transition_levels": [{"charges": "+3/+1", "above_valence_band_eV": 0.24, "below_conduction_band_eV": 5.13}, {"charges": "+1/0", "above_valence_band_eV": 0.91, "below_conduction_band_eV": 4.45}, {"charges": "0/-1", "above_valence_band_eV": 1.21, "below_conduction_band_eV": 4.16}, {"charges": "-1/-2", "above_valence_band_eV": 4.68, "below_conduction_band_eV": 0.69}]}, "ground_state": {"method": "r²SCAN", "program": "our DFT code", "energy_above_hull_meV_per_atom": 29, "magnetic_order": "none"}, "notes_on_the_results": {"notes": ["Charges from +3 to −3 were calculated, in a supercell of 80 atoms whose images lie 10.4 Å apart. There, at one mean-value k-point, away from Γ, VASP relaxed 36 defect structures with PBEsol, and then, with r²SCAN, the best at each charge that the defect held. A relaxation stops, often at its first step in the second functional, once it is predicted to gain under 4 meV more in the first or 8 meV in the second, and that gain is counted. One that runs out of steps may have up to 50 meV left. The size correction (after Kumagai and Oba) uses a static permittivity of 14.5.", "VASP then ran HSE06 on eight of the defect's structures and on the perfect cell, with the atoms held. Those are the states that were stable in r²SCAN or might become so, with any other spin that lay lowest in PBEsol but that neither of the two could hold, and the hybrid hasn't tested any other charge. The valence-band top is the perfect cell's highest level, moved by r²SCAN's step from its k-point to the true top, and the gap of 5.4 eV is HSE06's by our DFT code.", "As the Fermi level rises through the gap, the defect's charge goes from +3 to +1, then 0, then −1, then −2. (+3/+1) lies 0.24 eV above the valence-band top and 5.13 eV below the conduction-band bottom. It takes more than one electron at once (negative U), and there the charge +2 lies 0.41 eV higher. (+1/0) lies 0.91 eV above the valence-band top and 4.45 eV below the conduction-band bottom. (0/−1) lies 1.21 eV above the valence-band top and 4.16 eV below the conduction-band bottom. (−1/−2) lies 4.68 eV above the valence-band top and 0.69 eV below the conduction-band bottom.", "Counting from the valence-band top, the study from r²SCAN's energies, in the same gap, has (+3/+1) at 0.12 eV; (+1/0) at 1.57 eV; (0/−1) at 1.78 eV; (−1/−2) at 4.63 eV; (−2/−3) at 5.12 eV.", "At a charge of −1, with two unpaired electrons and 89% of the atoms' spin on one Ni, it has 6 O at 2.18 to 2.23 Å, where Sc had 6 O at 2.17 Å. At a charge of −2, with one unpaired electron and 93% of the atoms' spin on one Ni, it has 3 O at 1.98 to 2.01 Å, where Sc had 6 O at 2.17 Å (of which 3 O are now 3.13 to 3.25 Å away), and lies 1.0 Å off the site. At a charge of 0, with one unpaired electron and 75% of the atoms' spin on one Ni, it has 6 O at 2.00 to 2.28 Å, where Sc had 6 O at 2.17 Å. At a charge of +1, it has 6 O at 1.99 Å, where Sc had 6 O at 2.17 Å. At a charge of +3, it has 6 O at 1.86 to 1.98 Å, where Sc had 6 O at 2.17 Å, and lies 0.3 Å off the site, and 2 O atoms have moved 0.6 to 0.8 Å towards the defect's site, and two O have formed a bond of 1.51 Å.", "At a charge of +3, HSE06 leaves a force of 1.1 eV/Å, net of any in the perfect cell, on an atom, so that state might gain up to some tenths of an eV by relaxing.", "Where Ni has a partly filled d or f shell, its levels are less sure, since its structures and spins come from semilocal functionals, and a hybrid too can misplace such a shell. That near the valence-band top, and at so high a charge, (+3/+1) may not lie in the gap at all, given the error of the correction for the cell's size.", "In the study in r²SCAN, the last hole at a charge of +3 is bound hardly more deeply, if at all, than one that traps itself in the perfect crystal, which gains 0.50 eV with its self-interaction avoided. So it may belong or pass to the host, and that charge may not be stable. HSE06 often makes so wide a gap too narrow, by a few tenths of an eV or, in the widest, by over 2 eV, so levels may lie further from one edge or both than is given, and one just inside the true gap may be missed.", "The remaining notes are on the crystal's structure and ground state.", "The crystal lies 29 meV per atom above another structure of this formula, one built by analogy with a form of Ho₃ScO₆, in space group R-3."]}, "run_times": {"this_property": ["Our DFT code, r²SCAN single point (40 atoms, 3×3×3 k-mesh): 14 s on 4 vCPUs (Intel Xeon).", "Our DFT code, HSE06 single point with band energies (40 atoms, 2×2×2 k-mesh, bands at 1 k-point): 62 s on 16 vCPUs (AMD EPYC).", "Our DFT code, r²SCAN single point with band energies (40 atoms, 32 k-points, bands at 4 k-points): 19 s on 4 vCPUs (Intel Xeon).", "Our DFT code, r²SCAN DFPT Γ-point phonons, permittivity and Born charges with their ground state (40 atoms, 3×3×3 k-mesh, further k-points of its own for the field's response): 97 s on 16 vCPUs (AMD EPYC).", "pydefect, finite-size charge corrections, 47 runs: 2 to 3 s each on 4 vCPUs, summing to 1.9 min.", "Its runs, timed or not, include those on the perfect crystal, and the semilocal search for the defect's structures."]}}